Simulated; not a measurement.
{"formula": "CoMnBr4", "space_group": "C2/m", "property": "band gap", "method": {"name": "HSE06, without phonons or spin–orbit coupling", "program": "dft", "known_error": "In our tests on 44 magnetic insulators of 3d metals, HSE06 missed the measured gap, mostly an edge of absorption, by 0.7 eV on average, and was usually too wide."}, "notes": ["Whether the gap is direct is judged in the zone of the magnetic cell, which is twice as large as the crystal's primitive cell and folds its bands.", "Excitations within a partly filled d shell can absorb light far below this gap.", "The remaining notes are on the crystal's structure and ground state.", "r²SCAN+U+rVV10 can choose the wrong magnetic order, or give one to a crystal that really has none."], "values": {"band_gap_eV": 3.2, "gap_type": "indirect", "least_direct_gap_eV": 3.25, "sizes_of_the_largest_moments_within_atomic_spheres_μB": {"Mn": 4.55, "Co": 2.69}}, "structure": {"cell": {"a": 14.022, "b": 3.802, "c": 6.592, "beta": 118.09}, "sites": [["Co", "2a", 0, 0, 0], ["Mn", "2d", 0, 0.5, 0.5], ["Br", "4i", 0.1206, 0, 0.4462], ["Br", "4i", 0.3817, 0, 0.0405]], "relaxed_in": "r²SCAN+U+rVV10 (U = 2.3 eV on Co and 1.7 eV on Mn)", "starting_structure": "a calculated one from the Alexandria database"}, "ground_state": {"method": "r²SCAN+U+rVV10", "program": "dft", "energy_above_hull_meV_per_atom": 5, "band_gap_eV": 2.3, "magnetic_order": "antiferromagnetic"}, "run_times": {"this_property": ["HSE06 single point with band energies (12 atoms, 30 k-points, bands at 7 k-points, spin-polarised): 54 s on 16 vCPUs (Intel Xeon)."]}}